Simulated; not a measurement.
{"formula": "NaGdHgF6", "space_group": "P3", "property": "magnetocrystalline anisotropy and orbital moments", "method": {"name": "r²SCAN with spin–orbit coupling, in the projected form, by second variation, and then self-consistently", "program": "dft", "known_error": "On insulators of Gd and Eu in our tests, the results that passed our checks missed the measured anisotropy by up to 0.4 meV for each such atom. r²SCAN has no unique form for spins that can tilt. On 60 random magnets with small cells, in the DFT code but with older PAW data and coarser k-meshes, the spin–orbit part in its multicollinear form, which we trust less, differed from the projected form's by a median of 21%, and had the other sign for 6."}, "notes": ["These values belong to the calculated collinear order, which may well not be the real one, and another order would have others.", "A half-filled f shell has next to no orbital moment, so its own anisotropy is small. In our tests on gadolinium and on compounds of it and of europium, the results that passed our checks missed the measured anisotropy by up to 0.4 meV for each such atom in insulators, in r²SCAN, and by up to 1.8 in metals, in PBEsol.", "The anisotropy is for 0 K, and includes the dipolar energy. We haven't tested the orbital moments against measurements.", "The remaining notes are on the crystal's structure and ground state.", "The gap of a halide in r²SCAN is typically 25 to 35% too narrow, by our tests.", "With spin–orbit coupling a gap in r²SCAN is usually too narrow, so it needn't be nearer the real one than the gap without.", "r²SCAN can choose the wrong magnetic order, or give one to a crystal that really has none."], "caution": "Some of these results are doubtful; see the notes after them.", "structure": {"cell": {"a": 6.024, "c": 3.622}, "sites": [["Na", "1a", 0, 0, 0], ["Gd", "1b", "1/3", "2/3", 0.3232], ["Hg", "1c", "2/3", "1/3", 0.8115], ["F", "3d", 0.0928, 0.4004, 0.8211], ["F", "3d", 0.373, 0.3034, 0.3149]], "relaxed_in": "r²SCAN", "starting_structure": "a calculated one, made by putting other elements into a structure from the Materials Project or the Crystallography Open Database and relaxing it with the learned potential PET-OMat"}, "values": {"anisotropy_constant_MJ_per_m3": 0.17, "anisotropy_energy_meV_per_magnetic_atom": 0.12, "easy_axis": "c", "direction_is_clear_of_the_known_error": false, "spin_magnetisation_T": 0.72, "orbital_moments_μB": {"spins along c": {"Gd": 0.013}, "spins along a": {"Gd": 0.013}}}, "ground_state": {"method": "r²SCAN", "program": "dft", "energy_above_hull_meV_per_atom": 0, "magnetic_order": "ferromagnetic", "kind_of_order_is_decided_in_this_method": false}, "notes_on_the_results": {"notes": ["Spin–orbit coupling is added to the collinear state by second variation, and then self-consistently. In r²SCAN the spin moments within atomic spheres are Gd 6.88 μB. Without spin–orbit coupling, and on a rough k-mesh, the gap is about 4.0 eV. With the coupling, the narrowest in the self-consistent runs is 3.75 eV.", "The easy axis comes out as c. Spins at right angles to it, along a, cost 0.120 meV per magnetic atom more, so K = 0.169 MJ/m³. K is less than semilocal functionals can miss by for half-filled f shells, so which direction is easier isn't settled.", "In meV per magnetic atom, the energy along a less that along c is made of −0.008 from spin–orbit coupling in second variation, +0.000 from making it self-consistent and +0.128 from the dipolar fields between the atoms (without a sample's shape). Half the change in each element's spin–orbit energy is Na +0.000, Gd +0.001, Hg −0.004, F −0.003. That splits what two elements cause together equally between them, and would add up to the first part if second order were exact.", "Orbital moments are means over a site's atoms, projected on orthogonalised (Löwdin) atomic orbitals, in second variation, and positive where parallel to the atom's spin.", "The anisotropy field 2|K|/M would be 0.59 T and the hardness 0.64, but no field, magnetic hardness or energy product is given as a value, since K's sign isn't settled.", "The dipolar part is summed over the spin density of the run without spin–orbit coupling. It leaves out each atom's field on itself, taking an atom to be all the points that lie nearest to it. With touching spheres as the atoms, it would be +0.127 meV per magnetic atom, in place of +0.128.", "In its projected form, r²SCAN sees the spin density only along the direction that is being tested, so a tilt of the spins away from that direction has no exchange field.", "The finest k-mesh has 896 points, with a smearing of 0.05 eV. The directions are compared by their free energies at that smearing. The PAW data and the cutoff, of 627 eV, are the defaults of the DFT code.", "The remaining notes are on the crystal's structure and ground state.", "The magnetic order is undecided, since the lowest states are too close to rank with confidence."]}, "run_times": {"this_property": ["r²SCAN single point (9 atoms, 112 k-points, spin-polarised): 12 s on 16 vCPUs (Intel Xeon).", "NumPy and SciPy, dipolar sum over the spin density: 5 s on 16 vCPUs (Intel Xeon).", "r²SCAN single point with force-theorem magnetic anisotropy, continued from the converged state (9 atoms, 112 k-points, 896-point k-mesh for the non-self-consistent bands, spin-polarised): 1.9 min on 16 vCPUs (Intel Xeon).", "r²SCAN+SOC single point, 2 runs (9 atoms, 896 k-points, non-collinear): 3.4 to 19 min each on 16 vCPUs (Intel Xeon).", "Together these used 6.5 vCPU-hours."]}}